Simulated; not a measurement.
{"formula": "MnFeB", "space_group": "Cmcm", "property": "optical response and colour of a metal", "method": {"name": "r²SCAN", "program": "dft", "known_error": "In our tests on 21 metals, its reflectance near 633 nm missed the measured one by 4 percentage points in the median, but by 19 to 28 in copper, TiN and AuAl₂, and in an earlier test by 38 in VN."}, "notes": ["The spectrum is that of independent particles, without local fields or spin–orbit coupling. The free electrons' damping isn't calculated, but taken as 0.1 eV. The transitions between bands are smeared by 0.1 eV, and their lifetimes, which would smooth peaks and dips, are left out.", "A reflectance is a flat surface's at normal incidence, and the colour is that of its mirror reflection in daylight. They and ε are means over polarisations. The film is free-standing and has that mean ε, and the sunlight is AM1.5G. The sphere is far smaller than the wavelength, and a value for a range is a mean over photon energy.", "These are the figures of the magnetic order that is given, and can change much with that order. The plasma energy and colour can be far off if the moments are false.", "The lowest plasmon is taken as the first energy at which ε₁ rises through zero with an ε₂ under 2, or under 5 if that zero is sharp. The strongest peak of energy loss can lie far higher. Over 8 eV ε₁ often grazes zero, so the plasmon can be many eV wide, and another zero could have counted. Its energy hasn't been tested against measurement.", "The remaining notes are on the crystal's structure and ground state.", "r²SCAN puts the magnetic metals Cr, Fe and Co too low in energy beside many of their compounds, so one that has been made can seem unstable, most of all where that element is among its competing phases.", "r²SCAN can give a metal moments that are too large, or that the real one lacks, and can choose the wrong order."], "values": {"unscreened_plasma_energy_of_free_electrons_eV": 4.09, "least_unscreened_plasma_energy_over_polarisations_eV": 3.4, "polarisation_of_plasmon_and_onset": "along c", "lowest_plasmon_eV": 23.79, "interband_onset_eV": null, "reflectance_percent": {"450 nm": 51, "550 nm": 57, "633 nm": 58, "650 nm": 58}, "permittivity_at_633_nm": {"ε1": -1.5, "ε2": 24}, "interband_ε2": {"0.5 eV": 58, "0.75 eV": 44, "1 eV": 38, "1.25 eV": 35, "1.5 eV": 30, "2 eV": 24, "3 eV": 14, "5 eV": 7.9}, "plasmonic_quality_−ε1/ε2_at_633_nm": 0.06, "colour_CIELAB": {"L*": 80, "a*": 0, "b*": 5, "C*": 5}, "sunlight_absorbed_by_an_opaque_piece_percent": 41, "daylight_through_a_10_nm_film_percent": 21, "width_of_hyperbolic_range_eV": 0.0, "absorption_of_a_small_sphere_in_water_um2_per_um3": {"400 to 700 nm": 15, "700 to 1350 nm": 4.4}, "mean_interband_ε2_from_800_to_2500_nm": 40}, "structure": {"cell": {"a": 2.908, "b": 13.452, "c": 2.91}, "sites": [["Mn", "4c", 0, 0.0855, 0.25], ["Fe", "4c", 0, 0.2997, 0.25], ["B", "4c", 0, 0.462, 0.25]], "relaxed_in": "r²SCAN", "starting_structure": "a calculated one from the Alexandria database"}, "ground_state": {"method": "r²SCAN", "program": "dft", "energy_above_hull_meV_per_atom": 47, "magnetic_order": "ferromagnetic"}, "notes_on_the_results": {"notes": ["The free electrons' plasma energy is 4.09 eV (4.3 along a, 3.4 along b and 4.5 along c). The plasmon is given for light polarised along c, where the crystal conducts best. That polarisation's ε₁ first rises through zero at 1.40 eV, but with an ε₂ of 31 that is too damped to count as a plasmon. The lowest zero that is sharp, or has little loss, is the plasmon at 23.79 eV.", "For light polarised along c, the ε₂ of the transitions between bands is already over 1 at 0.3 eV, the lowest energy that is looked at, so no onset is given. A clear window, in which it stays under 1 just above the plasmon, is looked for only where the plasmon lies under 5 eV.", "At 633 nm, by axis, ε is −3.0 + 26i along a, 1.2 + 22i along b and −2.8 + 24i along c. Depending on the polarisation, it reflects 60% along a, 55% along b and 59% along c, a contrast of 5 points.", "The absorption of a small sphere of it in water has no strong, clear peak between 0.5 and 5 eV, but rises to 67 μm² per μm³ by 5 eV. The sphere's plasmon needs ε₁ near −3.5 and a small ε₂.", "From 0.51 eV to 1.74 eV, ε₁ is negative for one polarisation and positive for another, and that is the widest of several such stretches. But to count as hyperbolic it has to be larger in size than ε₂ in both, and no such range is 0.05 eV wide. Within that stretch it comes nearest at 1.36 eV, where ε is 4.1 + 35i along a, −4.1 + 35i along b and −0.20 + 31i along c."]}, "run_times": {"this_property": ["r²SCAN single point with independent-particle optics (6 atoms, 1,512 k-points, 41 empty bands, spin-polarised): 20 min on 4 vCPUs (AMD EPYC)."]}}